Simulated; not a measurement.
{"title": "The residual resistivity of RuAl (CsCl type) with Ga on sites of Al, 25.0 for each 100 of all its sites, which is 50% of its Al sites", "composition, at.%": {"Ru": 50.0, "Al": 25.0, "Ga": 25.0}, "the perfect crystal": "RuAl (CsCl type), Pm-3m (221)", "series": ["The residual resistivity of RuAl (CsCl type) with Ga on sites of Al", "The residual resistivity of RuAl (CsCl type) with defects, about 25 for each 100 of all the crystal's sites", "The residual resistivity of aluminides with Ga on sites of Al, about 25 for each 100 of all the crystal's sites"], "method": "The Kubo–Greenwood formula, summed by our own script on the levels and velocities of plane-wave PAW DFT in VASP 6.6.1, in r²SCAN, PBEsol and LDA, all on structures that PBEsol relaxed at 400 eV on 2×2×2 k-points. Each method has one self-consistent run on each cell, on 8 other inequivalent k-points, at 400 eV, with a Gaussian smearing of 0.1 eV and the PBE PAW datasets Al, Ga and Ru. The runs have no spin, and no moments were tried. A periodic cell conducts perfectly by itself, so each one's conductivity, as a mean over directions, was summed with an added scattering rate η of 0.1 to 0.5 eV (a Lorentzian's half width), and fitted to 1/(ρ + aη) + cη. The result is the cells' mean ρ, and the extrapolation is our own. The atoms are at rest, so it leaves out phonons, as well as grain boundaries, surfaces, spin–orbit coupling and localisation beyond the cell.", "structures found by": "Three supercells of different shapes each had 106 Ru and 106 Al sites. In each, 53 random Al atoms were replaced by Ga. Each cell was shaken and relaxed on the learned potential PET-MAD, and PBEsol then relaxed its atoms and its cell. The disorder is frozen in, and wasn't annealed. We didn't calculate whether the crystal would hold so much, or would hold it in this form, so a real film may instead have other defects, clusters or a second phase.", "our tests": "We compared about 680 of our results with about 3 defects for each 100 sites, in PBEsol, with the dilute limit by another method and program, which they needn't match exactly. In hosts with ample carriers, about 530 defects with no spin gave a median of 0.99 times that limit, with four fifths between 0.78 and 1.22 times, and all between 0.3 and 2.5. Another 70 weak scatterers, whose limit is under 5 µΩ·cm, gave 0.8 to 2.3 times, and 34 that were run with spin 0.2 to 1.9. In semimetals and other hosts with few carriers, 46 gave 0.1 to 3.3 times. That leaves out the cases that we call unresolved and ten whose guests lay in another place, and no larger amount was compared. The functionals share these errors, so their spread is no bound on them.", "lab check": "This method narrowly passed its lab check on crystals. r²SCAN (or PBEsol, for three with moments) was off by a factor of 1.32 on average, where our limit for passing is 1.35, against the measured residual resistivities of 21 crystals with 2 to 26% of vacancies or solutes. It gave 0.6 to 1.3 times the measured value, but 3.5 times for one nitride whose perfect crystal is unstable. It put in the right order all ten pairs that differ only in amount, and whose measured values differ by over 20%. None had interstitials or exchanged atoms, and none was of NiAl, TiN, Ru, Mo, Rh or Ir.", "results": {"r²SCAN": {"the residual resistivity, in µΩ·cm": 4.5, "the same from each cell alone, µΩ·cm": [4.5, 4.3, 4.7], "the same from η of 0.2 to 0.6 eV, µΩ·cm": 5.1, "the same for the perfect crystal, which should give zero, µΩ·cm": 0.2, "states at the Fermi level, per eV and atom": 0.77, "the perfect crystal's states there": 0.78}, "PBEsol": {"the residual resistivity, in µΩ·cm": 4.3, "the same from each cell alone, µΩ·cm": [4.2, 4.2, 4.6], "the same from η of 0.2 to 0.6 eV, µΩ·cm": 5.0, "the same for the perfect crystal, which should give zero, µΩ·cm": 0.2, "states at the Fermi level, per eV and atom": 0.8, "the perfect crystal's states there": 0.81}, "LDA": {"the residual resistivity, in µΩ·cm": 4.3, "the same from each cell alone, µΩ·cm": [4.2, 4.2, 4.6], "the same from η of 0.2 to 0.6 eV, µΩ·cm": 5.0, "the same for the perfect crystal, which should give zero, µΩ·cm": 0.2, "states at the Fermi level, per eV and atom": 0.8, "the perfect crystal's states there": 0.81}}, "the methods' range, as % of their mean": 5, "the resistivity over the number of defects for each 100 of all the sites, µΩ·cm": {"r²SCAN": 0.18, "PBEsol": 0.17, "LDA": 0.17}, "the relaxed cells, in PBEsol": {"density, g/cm³": 9.36, "the perfect crystal's density, g/cm³": 8.06, "swelling over the perfect crystal with as many sites, % by volume (unsure by 0.5 points or more)": 0.4, "the largest principal strain of any cell against the perfect crystal, at equal volumes, % (unsure by up to 2 points)": 0.0, "rms move of the atoms from their sites, Å": 0.02, "shortest and typical distance from an atom of the first element to the nearest of the second, Å": {"Al–Al": [2.94, 2.95], "Al–Ga": [2.95, 2.97], "Al–Ru": [2.56, 2.57], "Ga–Ga": [2.97, 2.99], "Ga–Ru": [2.55, 2.56], "Ru–Ru": [2.93, 2.96]}}, "the first cell": {"vectors, Å": [[-0.001, -11.922, 5.966], [2.98, -5.961, -11.934], [14.9, 2.982, 2.982]], "atoms, Å": [["Al", 4.45, -10.43, -7.48], ["Al", 4.46, -13.43, -1.48], ["Al", 4.47, -7.45, -7.44], ["Al", 4.45, -7.44, -4.47], ["Al", 4.47, -7.46, -1.49], ["Al", 4.47, -7.44, 1.47], ["Al", 4.46, -4.47, -7.45], ["Al", 4.49, -4.47, -4.49], ["Al", 4.45, -4.47, 1.49], ["Al", 4.48, -13.43, 1.47], ["Al", 4.47, -1.5, 1.5], ["Al", 7.47, -13.41, -4.46], ["Al", 7.43, -13.41, -1.5], ["Al", 7.47, -10.45, 1.49], ["Al", 7.43, -7.45, -7.48], ["Al", 7.45, -7.43, 4.49], ["Al", 10.41, -13.4, -4.5], ["Al", 7.43, -4.45, -4.46], ["Al", 7.47, -4.47, -1.51], ["Al", 10.44, -10.45, -7.45], ["Al", 7.43, -13.41, 1.47], ["Al", 10.45, -10.43, -4.5], ["Al", 10.43, -10.43, 1.49], ["Al", 10.43, -7.47, -4.46], ["Al", 10.43, -7.43, -1.51], ["Al", 10.44, -4.47, -7.46], ["Al", 10.41, -4.47, -1.49], ["Al", 10.45, -1.51, -1.49], ["Al", 13.41, -10.43, -4.46], ["Al", 13.43, -10.44, -1.5], ["Al", 13.41, -10.44, 1.47], ["Al", 13.41, -7.45, 1.52], ["Al", 13.41, -7.43, 4.47], ["Al", 13.43, -7.45, 7.44], ["Al", 13.41, -4.47, 1.51], ["Al", 13.4, -4.47, 4.47], ["Al", 16.39, -10.43, -4.48], ["Al", 13.41, -1.47, -4.46], ["Al", 13.39, -1.49, -1.5], ["Al", 13.43, -1.49, 1.49], ["Al", 13.42, -1.51, 4.47], ["Al", 13.42, 1.5, 1.49], ["Al", 16.37, -10.41, -1.49], ["Al", 16.39, -10.43, 1.47], ["Al", 16.4, -7.45, -4.48], ["Al", 16.39, -7.45, -1.51], ["Al", 1.47, -10.43, 4.48], ["Al", 16.4, -4.49, -4.46], ["Al", 16.41, -4.49, -1.51], ["Al", 4.46, -13.41, -7.46], ["Al", 1.47, -4.45, -1.48], ["Al", 1.49, -4.47, 1.49], ["Al", 1.48, -1.49, -1.49], ["Ga", 4.47, -16.39, -4.48], ["Ga", 4.47, -13.41, -4.47], ["Ga", 4.45, -10.41, -4.49], ["Ga", 4.47, -10.42, -1.49], ["Ga", 4.49, -10.43, 1.49], ["Ga", 4.44, -10.43, 4.48], ["Ga", 4.47, -7.45, 4.48], ["Ga", 4.47, -4.5, -1.49], ["Ga", 7.45, -10.41, -7.48], ["Ga", 4.45, -1.49, -1.49], ["Ga", 7.45, -16.4, -4.48], ["Ga", 7.47, -10.45, -4.47], ["Ga", 7.45, -10.45, -1.47], ["Ga", 7.45, -10.41, 4.45], ["Ga", 7.45, -7.44, -4.49], ["Ga", 7.45, -7.43, -1.49], ["Ga", 7.43, -7.47, 1.51], ["Ga", 7.45, -4.47, -7.44], ["Ga", 7.43, -4.47, 1.5], ["Ga", 7.47, -1.51, -1.51], ["Ga", 7.43, -1.49, 1.49], ["Ga", 10.41, -7.45, -7.44], ["Ga", 10.43, -16.37, -4.46], ["Ga", 10.41, -13.44, -1.51], ["Ga", 10.45, -10.41, -1.49], ["Ga", 10.42, -10.45, 4.46], ["Ga", 10.45, -7.47, 1.47], ["Ga", 10.43, -7.45, 4.47], ["Ga", 13.41, -13.39, -4.48], ["Ga", 10.41, -4.49, -4.48], ["Ga", 10.44, -4.47, 1.47], ["Ga", 10.43, -4.47, 4.49], ["Ga", 10.43, -1.47, -4.46], ["Ga", 10.45, -1.48, 1.47], ["Ga", 13.42, -7.45, -7.46], ["Ga", 10.45, 1.49, 1.49], ["Ga", 13.41, -13.39, -1.47], ["Ga", 13.41, -10.43, 4.47], ["Ga", 13.41, -7.47, -4.48], ["Ga", 13.41, -7.47, -1.47], ["Ga", 13.39, -4.47, -7.46], ["Ga", 13.43, -4.44, -4.48], ["Ga", 13.41, -4.45, -1.47], ["Ga", 16.38, -4.49, -7.46], ["Ga", 16.39, -13.39, -1.51], ["Ga", 1.52, -13.41, 1.49], ["Ga", 1.47, -10.46, -1.51], ["Ga", 1.47, -10.43, 1.51], ["Ga", 1.49, -7.44, -1.51], ["Ga", 1.5, -7.43, 1.51], ["Ga", 16.39, -1.49, -4.48], ["Ga", 1.49, -4.49, -4.45], ["Ga", 4.49, -7.47, -10.44], ["Ru", 14.9, -2.98, 5.96], ["Ru", 2.98, -5.97, -11.91], ["Ru", 2.98, -14.9, -5.96], ["Ru", 2.98, -14.91, -2.99], ["Ru", 2.99, -11.92, -5.96], ["Ru", 2.99, -11.92, -2.99], ["Ru", 2.97, -11.91, 0.0], ["Ru", 2.98, -11.92, 2.98], ["Ru", 2.98, -8.93, -8.96], ["Ru", 2.99, -8.94, -5.97], ["Ru", 2.97, -8.95, -2.97], ["Ru", 2.96, -8.95, 0.0], ["Ru", 2.98, -8.94, 2.97], ["Ru", 2.98, -5.96, -8.96], ["Ru", 2.97, -5.95, -5.97], ["Ru", 2.98, -5.95, -2.98], ["Ru", 2.97, -5.97, -0.01], ["Ru", 2.99, -5.96, 2.99], ["Ru", 2.96, -2.99, -5.96], ["Ru", 2.98, -2.99, -2.98], ["Ru", 2.99, -2.98, -0.01], ["Ru", 2.98, 0.0, 0.0], ["Ru", 5.96, -14.9, -5.97], ["Ru", 5.96, -14.91, -2.99], ["Ru", 5.96, -11.91, -5.97], ["Ru", 5.95, -11.91, -2.99], ["Ru", 5.95, -11.91, 0.0], ["Ru", 5.95, -11.93, 3.0], ["Ru", 5.95, -8.94, -8.95], ["Ru", 5.96, -8.95, -5.96], ["Ru", 5.97, -8.95, -2.99], ["Ru", 5.97, -8.94, 0.0], ["Ru", 5.95, -8.94, 2.99], ["Ru", 5.95, -8.95, 5.96], ["Ru", 5.95, -5.95, -8.95], ["Ru", 5.97, -5.96, -5.97], ["Ru", 5.96, -5.97, -2.98], ["Ru", 5.97, -5.96, 0.0], ["Ru", 5.95, -5.96, 2.98], ["Ru", 5.97, -2.99, -5.98], ["Ru", 5.95, -2.98, -2.96], ["Ru", 5.96, -2.98, -0.01], ["Ru", 5.97, -2.98, 2.99], ["Ru", 5.97, 0.0, -0.01], ["Ru", 8.93, -14.91, -2.98], ["Ru", 8.92, -11.91, -5.98], ["Ru", 8.95, -11.91, -2.97], ["Ru", 8.95, -11.93, -0.01], ["Ru", 8.94, -11.93, 2.99], ["Ru", 8.93, -8.94, -5.97], ["Ru", 8.92, -8.95, -2.98], ["Ru", 8.93, -8.93, -0.01], ["Ru", 8.95, -8.93, 2.98], ["Ru", 8.95, -8.95, 5.97], ["Ru", 8.94, -5.95, -8.95], ["Ru", 8.93, -5.96, -5.97], ["Ru", 8.93, -5.97, -2.99], ["Ru", 8.93, -5.97, 0.02], ["Ru", 8.95, -5.96, 2.96], ["Ru", 8.95, -2.97, -5.96], ["Ru", 8.95, -2.98, -3.0], ["Ru", 8.93, -2.98, 0.02], ["Ru", 8.94, -2.97, 2.98], ["Ru", 8.93, 0.01, 0.0], ["Ru", 11.93, -14.89, -2.99], ["Ru", 11.93, -11.92, -5.97], ["Ru", 11.91, -11.93, -2.98], ["Ru", 11.9, -11.93, -0.01], ["Ru", 11.92, -11.91, 2.98], ["Ru", 11.92, -8.93, -5.98], ["Ru", 11.93, -8.94, -2.98], ["Ru", 11.92, -8.94, -0.01], ["Ru", 11.92, -8.94, 2.99], ["Ru", 11.91, -8.94, 5.96], ["Ru", 11.92, -5.98, -8.96], ["Ru", 11.93, -5.96, -5.96], ["Ru", 11.94, -5.95, -2.99], ["Ru", 11.93, -5.96, -0.01], ["Ru", 11.9, -5.96, 2.98], ["Ru", 11.91, -5.96, 5.96], ["Ru", 11.91, -2.97, -5.95], ["Ru", 11.92, -3.0, -3.0], ["Ru", 11.93, -2.98, 0.0], ["Ru", 11.91, -2.98, 2.98], ["Ru", 11.92, 0.01, 0.0], ["Ru", 11.92, 0.0, 2.99], ["Ru", 14.89, -14.9, -2.98], ["Ru", 14.9, -11.93, -2.99], ["Ru", 14.91, -11.93, 0.0], ["Ru", 14.91, -11.92, 2.99], ["Ru", 14.9, -8.94, -5.97], ["Ru", 14.9, -8.93, -2.99], ["Ru", 14.89, -8.94, 0.0], ["Ru", 14.9, -8.95, 2.99], ["Ru", 14.9, -8.95, 5.95], ["Ru", 14.89, -5.96, -5.97], ["Ru", 14.88, -5.96, -2.98], ["Ru", 14.9, -5.96, 0.0], ["Ru", 14.93, -5.95, 2.98], ["Ru", 14.9, -5.95, 5.96], ["Ru", 14.91, -2.98, -5.98], ["Ru", 14.91, -2.98, -2.98], ["Ru", 14.9, -2.98, 0.0], ["Ru", 14.91, -2.99, 2.98], ["Ru", 14.9, 0.0, -0.02], ["Ru", 14.9, 0.01, 2.99]]}, "run_times": ["relaxations with the learned potential PET-MAD, and not DFT, 4 runs (212 atoms): 20 to 30 s each on 4 vCPUs (AMD EPYC).", "PBEsol relaxation, in VASP, 4 runs (212 atoms): 563 to 844 s each on 32 vCPUs (AMD EPYC, Intel Xeon).", "r²SCAN single point with optical matrix elements, in VASP, 6 runs (212 atoms): 1,900 to 3,841 s each on 32 vCPUs (AMD EPYC).", "PBEsol single point with optical matrix elements, in VASP, 6 runs (212 atoms): 965 to 2,776 s each on 32 vCPUs (AMD EPYC, Intel Xeon).", "LDA single point with optical matrix elements, in VASP, 6 runs (212 atoms): 1,950 to 3,087 s each on 32 vCPUs (AMD EPYC, Intel Xeon)."]}